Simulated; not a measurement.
{"formula": "PdPt4B", "space_group": "C2/c", "property": "Bader charges", "method": {"name": "r²SCAN, with Bader's analysis of the density", "program": "our DFT code", "known_error": "In our tests on over 100 crystals, our DFT code's and VASP's mean charges of an element differed by 0.01 e in the median, and by about 0.3 e at most, in perchlorates, where our DFT code's match a calculation with all the electrons."}, "notes": ["A Bader charge is not an oxidation state: in a salt it's usually smaller, and in an alloy it also counts how the atoms share the space.", "Our own script averages the atoms' charges, and gives any maximum of the density on a bond between two like atoms of a non-metal or metalloid to those atoms.", "Electrons between the atoms, as in an electride, count as an atom's unless the density has a maximum there.", "The values leave out spin–orbit coupling."], "values": {"mean_charges_e": {"Pd": 0.13, "Pt": -0.18, "B": 0.58}, "mean_basin_volumes_Å3": {"Pd": 15.2, "Pt": 16.5, "B": 5.3}}, "structure": {"cell": {"a": 5.984, "b": 9.179, "c": 6.302, "beta": 92.82}, "sites": [["Pd", "4e", 0, 0.1232, 0.25], ["Pt", "8f", 0.1025, 0.3662, 0.9509], ["Pt", "8f", 0.192, 0.1392, 0.6492], ["B", "4e", 0, 0.4542, 0.25]], "relaxed_in": "r²SCAN", "starting_structure": "a calculated one from the Alexandria database"}, "ground_state": {"method": "r²SCAN", "program": "our DFT code", "energy_above_hull_meV_per_atom": 22, "magnetic_order": "none"}, "run_times": {"this_property": ["Our DFT code, r²SCAN single point with Bader charges (12 atoms, 540 k-points): 31 s on 16 vCPUs (Intel Xeon)."]}}